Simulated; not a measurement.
{"formula": "Mn2Rh3Ga", "space_group": "Cmmm", "property": "plasma frequency and Fermi velocity", "method": {"name": "r²SCAN", "program": "The DFT code and BoltzTraP2 26.3.1", "known_error": "In our tests on 28 metals, its plasma frequencies missed the measured ones by 13% in the median and were mostly too high, most of all in the magnets Fe and FeSn, at 1.7 and 2.6 times the measured."}, "notes": ["BoltzTraP2 interpolated the bands from 1881 irreducible k-points. The sums over the Fermi surface are at 300 K, without spin–orbit coupling. The plasma frequency is Drude's, unscreened. All electrons are taken to have one mean free path λ, which isn't calculated. Correlations that make electrons heavier are left out.", "These are the figures of the magnetic order that is given, and can change much with that order.", "The remaining notes are on the crystal's structure and ground state.", "r²SCAN can give a metal moments that are too large, or that the real one lacks, and can choose the wrong order.", "r²SCAN's large moments on Mn made several metals' volumes over 5% too large in our tests."], "structure": {"cell": {"a": 4.24, "b": 12.771, "c": 6.127}, "sites": [["Mn", "2a", 0, 0, 0], ["Mn", "2d", 0, 0, 0.5], ["Mn", "4i", 0, 0.3323, 0], ["Rh", "4l", 0, 0.5, 0.2507], ["Rh", "8n", 0, 0.1694, 0.2591], ["Ga", "4j", 0, 0.3393, 0.5]], "relaxed_in": "r²SCAN", "starting_structure": "a calculated one from the Alexandria database"}, "values": {"plasma_frequency_eV": 3.15, "rms_fermi_velocity_1e5_m_per_s": 3.91, "resistivity_times_mean_free_path_1e-16_ohm_m2": 21.0, "lowest_plasma_frequency_eV": 1.78, "highest_plasma_frequency_eV": 3.8, "resistivity_times_mean_free_path_along_best_axis_1e-16_ohm_m2": 15.5, "resistivity_times_mean_free_path_along_worst_axis_1e-16_ohm_m2": 55.0}, "ground_state": {"method": "r²SCAN", "program": "dft", "energy_above_hull_meV_per_atom": 6, "magnetic_order": "antiferromagnetic"}, "notes_on_the_results": {"notes": ["The plasma frequency is 3.80 eV along a, 3.48 along c and 1.78 along b, with a root mean square of 3.15. On their own k-mesh, these sums have 0.34 states per eV and atom at the Fermi level.", "The resistivity times λ is 15.5 × 10⁻¹⁶ Ω m² along a, 16.6 along c and 55.0 along b, with a harmonic mean of 21.0."]}, "run_times": {"this_property": ["r²SCAN single point with band energies, 23 runs (24 atoms, 270 k-points, spin-polarised): from 29 s (bands at 50 k-points) to 2.6 min (bands at 160 k-points) on 16 vCPUs, summing to 30 min.", "BoltzTraP2, band interpolation and Boltzmann transport, 5 runs (24 atoms): from 5 s (22 bands, 50 irreducible k-points) to 22 s (24 bands, 1,881 irreducible k-points) on 4 vCPUs (Intel Xeon), summing to 47 s.", "Together these used 8.0 vCPU-hours."]}}